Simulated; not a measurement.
{"what": "the N 1s, Zr 3d, Ti 2p and O 1s XPS lines at a defect", "defect": "interstitial N", "place": "1.4 Å from the electrode's outer plane at interface 1", "stack": "orthorhombic Hf₀.₅Zr₀.₅O₂ between TiN(111) electrodes", "series": ["XPS lines: Interstitials at interface 1, in a stack of orthorhombic Hf₀.₅Zr₀.₅O₂ between TiN(111) electrodes, by the element", "XPS lines: Interstitial N at the interface, for orthorhombic Hf₀.₅Zr₀.₅O₂ between electrodes, by the electrode"], "model": "The clean cell has 356 atoms and an area of 160 Å², with sides of 15.2 and 10.5 Å. It repeats the electrode and the oxide with no vacuum, so it's a shorted capacitor with two interfaces, whose outer planes of metal are 17.9 Å apart. The electrode is 7 atomic planes of rock-salt TiN(111), ending in Ti. It's strained by +1.6% and +1.3% in the plane, to fit the oxide, which has r²SCAN's lattice. The oxide has its exact formula, with no further oxygen for the electrode. Its interior is polarised across the layers, from interface 2 towards interface 1, and its planes of Hf and Zr alternate. From interface 1 to 2, its planes of 12 cations have 12, 24, 24, 24, 24, 24 and 12 O atoms before, between and after them. The learned potential PET-MAD annealed its faces from 2200 K, with springs that kept the electrode whole and the layers from mixing. r²SCAN took the lowest of 3 such stacks, tried 28 local disturbances on it (none of the last round lowered it by over 0.06 eV), and relaxed its atoms and period. It is one model, and a real interface has many structures.", "method": "XPS binding energies by ΔSCF in VASP 6.6.1, with plane waves to 420 eV and PAW potentials, in the meta-GGA r²SCAN, the meta-GGA LAK and the GGA PBEsol, each self-consistent. A binding energy is the total energy with one core electron taken from one atom, less the ground state's, with the atoms held. The valence electrons relax about the hole. The hole is spherical and has no spin, and the other core electrons are frozen, so there are no multiplets, spin–orbit splittings, satellites or widths. The structures were relaxed beforehand in our DFT code's r²SCAN. The runs have the one k-point (¼, ¼, 0), 0.2 eV of Gaussian smearing and no spin. The electron goes to the Fermi level, so the cell stays neutral. The hole's periodic images are removed by this study's own model of a Gaussian charge between grounded plates, with the oxide's calculated optical permittivity. The metal's electrons screen the hole, partly on its own atom, whose gain is counted in the bands within about 1 eV of the Fermi level. Holes are made only in the metal and within about 5.5 Å of it, since in so small a cell a further one and its images can pull the oxide's conduction band down to the Fermi level. The defect has the lowest form that a search found near its site, from starts that were built by rule or proposed by learned potentials. It's named as it was built, and its bonds show what it became. Only a few of the added and near atoms have a hole. Most near ones were picked for a bond to an added atom or for the largest change of their potential in our DFT code, so they aren't typical. The Fermi level sets its charge. Its own images are removed by that model too, with the static permittivity and a charge that is fitted to the far atoms' levels. The PAW files are Hf_sv_GW, N, O, Ti_sv and Zr_sv. Where mixing didn't settle, a run went on by direct minimisation, and any error from FEXCP is that first try's.", "known_errors": "Against measurements, this study's HSE06 values (r²SCAN's at metals) were off on average by 0.32 eV (28.4%) in 55 shifts of atoms at interfaces or defects (with the right sign in 50 of the 51 of 0.3 eV or more), 0.33 eV (12.1%) in 16 shifts between layers (with the right sign in 16 of the 16 of 0.3 eV or more) and 0.42 eV (42% of a typical shift of 1 eV) in 38 lines counted from another element's or from a metal's Fermi level. Our marks are 25% with nine right signs in ten for each of the first two groups, and 0.5 eV for the third. By those, the first misses. Without GeO₂'s values, whose miss led us to change Ge's PAW file, the first group was 0.29 eV (26.6%) off, and the first misses. 49 more measured values have no calculated one. A measured peak's assignment to a bonding is itself often inferred, and some were measured on another shell, as Ga's and Ge's 3d. Of the shifts in the first two groups, O's 12 were 0.50 eV (32.1%) off. As a test of the frozen core, HSE06's shifts between gas molecules were set against all-electron ΔSCF in PySCF: N 1s was, on average over 5 shifts, 0.07 eV (2%) off; Zr 3d was, in one shift, 0.09 eV (4%) too large; Ti 2p was, in one shift, 0.29 eV (7%) too large; O 1s was, on average over 15 shifts, 0.02 eV (1%) off. The oxide's binding energies include this model's interface dipole, and are probably too high: against 18 measurements, such stacks' barriers for electrons in our DFT code's HSE06 were 0.8 eV off on average (25%) with oxidised interfaces and 1.3 eV (42%) with stoichiometric ones, mostly too low. In r²SCAN, in two stacks on Ru, a 4 × 4 mesh of k-points lowered the metal's line by 0.12 to 0.13 eV, which can be most of a metal atom's shift, and six of the oxide's by up to 0.06 eV (6% of a shift of 1 eV). In four stacks, twice the area moved eight of the oxide's lines by −0.07 to +0.12 eV. It raised most those whose hole draws part of an electron into the oxide, as happens where the barrier is low. ", "notes": ["No value is given where the hole and its periodic images pull an empty level of the oxide down to the Fermi level, and so draw electrons from the metal, which sudden photoemission need not do. That is so in r²SCAN, LAK and PBEsol for Zr302 in the clean stack, Zr298 in the clean stack, Zr308 in the clean stack and O173 in the clean stack.", "A hole within 3.5 Å of the metal can take much of an electron from it. Its value is then that of this well-screened state, which lies up to about 1 eV under the poorly screened one, may hold only part of the line's intensity, and doesn't count in a mean line. That is so in r²SCAN, LAK and PBEsol for Zr154 in the clean stack, and in r²SCAN and PBEsol for Zr154 with the defect.", "With spin, our DFT code's r²SCAN gives some of the clean stack's atoms moments of up to 0.3 μB, which these runs lack."], "conventions": "A shift is positive where the binding energy is higher, and counts from a layer's mean line in the clean stack: N 1s and Ti 2p from that of the electrode and Zr 3d and O 1s from that of the orthorhombic Hf₀.₅Zr₀.₅O₂. A mean line is that of the layer's regular inner atoms, with their mean initial state and the mean screening of up to three of them. In the oxide they are those 3 to 5.5 Å from the metal, which screens them more than it would a thick film, and so unevenly that this zero is uncertain by a few tenths of an eV. A shift's initial-state part is that of the core's Kohn–Sham level in the ground state, and its final-state part is the rest, which comes from how the hole is screened. Each binding energy is calculated as a difference from the same line in a gas, and put on an absolute scale by the measured N 1s at 405.56 eV in NH₃ (as given in Huang, J. Chem. Theory Comput., 20, 7990, 2024), Ti 2p₃/₂ at 465.4 eV in TiCl₄ (as given in Kahk, Faraday Discuss., 236, 364, 2022) and O 1s at 539.9 eV in H₂O (as given in Huang, J. Chem. Theory Comput., 20, 7990, 2024). A shift uses no measured value. Bader charges are our DFT code's, in r²SCAN, without the hole. Atoms keep their numbers in the clean stack. A depth counts from the plane that divides two layers, which an interface's own atoms can lie on either side of. Added atoms follow the last. A change is an atom's binding energy with the defect, less its own in the clean stack. Places in Å count from the defect's centre, with z across the layers.", "mean_lines_of_the_clean_stack": [{"line": "Ti 2p", "layer": "electrode", "inner_atoms": 40, "of_which_a_hole_counts_in_the_mean": 1, "shift_eV": "the zero", "Ti 2p₃/₂ binding energy from the Fermi level, eV": {"r²SCAN": 455.11, "LAK": 454.98, "PBEsol": 455.56}, "standard_deviation_of_their_initial_state_shifts_in_PBEsol_eV": 0.06}, {"line": "N 1s", "layer": "electrode", "inner_atoms": 20, "of_which_a_hole_counts_in_the_mean": 1, "shift_eV": "the zero", "N 1s binding energy from the Fermi level, eV": {"r²SCAN": 397.06, "LAK": 396.99, "PBEsol": 397.32}, "standard_deviation_of_their_initial_state_shifts_in_PBEsol_eV": 0.02}, {"line": "Zr 3d", "layer": "orthorhombic Hf₀.₅Zr₀.₅O₂", "inner_atoms": 12, "of_which_a_hole_counts_in_the_mean": 0, "shift_eV": "the zero", "standard_deviation_of_their_initial_state_shifts_in_PBEsol_eV": 0.06}, {"line": "O 1s", "layer": "orthorhombic Hf₀.₅Zr₀.₅O₂", "inner_atoms": 48, "of_which_a_hole_counts_in_the_mean": 2, "shift_eV": "the zero", "O 1s binding energy from the Fermi level, eV": {"r²SCAN": 531.57, "LAK": 531.51, "PBEsol": 531.63}, "standard_deviation_of_their_initial_state_shifts_in_PBEsol_eV": 0.22, "part of the line that is screening by the other layers, in the continuum model, eV": -0.34}], "the_same_atoms_in_the_clean_stack": [{"atom": "Zr154", "place": "2.5 Å into the orthorhombic Hf₀.₅Zr₀.₅O₂ from the electrode's outer plane at interface 1", "bonds_angstrom": {"O165": 2.194, "O150": 2.217, "O178": 2.229, "O168": 2.305, "Ti126": 2.973}, "bader_charge": 1.2, "Zr 3d binding energy from the Fermi level, less that of gaseous ZrF₄ from the vacuum, eV": {"r²SCAN": -11.39, "LAK": -11.38, "PBEsol": -11.07}, "its_gain_of_electrons_with_the_hole_in_r²SCAN": 0.85}, {"atom": "Ti126", "place": "in the electrode's outer plane at interface 1", "bonds_angstrom": {"N106": 2.072, "N109": 2.086, "O141": 2.126, "N105": 2.136, "Zr154": 2.973}, "bader_charge": 1.21, "Ti 2p shift, eV": {"r²SCAN": -0.59, "LAK": -0.57, "PBEsol": -0.61}, "parts_of_PBEsol's_shift_eV": {"initial_state": -0.64, "final_state": 0.03}, "Ti 2p₃/₂ binding energy from the Fermi level, eV": {"r²SCAN": 454.52, "LAK": 454.42, "PBEsol": 454.95}}, {"atom": "O142", "place": "1.1 Å outside the electrode's outer plane at interface 1", "bonds_angstrom": {"Zr158": 2.019, "Ti129": 2.06, "Ti130": 2.114, "Ti133": 2.118}, "bader_charge": -1.37, "O 1s shift, eV": {"r²SCAN": -0.24, "LAK": -0.2, "PBEsol": -0.26}, "parts_of_PBEsol's_shift_eV": {"initial_state": 0.1, "final_state": -0.36}, "O 1s binding energy from the Fermi level, eV": {"r²SCAN": 531.32, "LAK": 531.31, "PBEsol": 531.37}}], "with_the_defect": [{"place": "1.4 Å outside the electrode's outer plane at interface 1", "new_bonds_angstrom": {"Ti125–N357": 2.17, "Ti126–N357": 2.15, "Ti129–N357": 2.13, "Zr153–N357": 2.17, "Zr154–N357": 2.27}, "atoms_with_a_hole": [{"atom": "N357", "which": "added", "place": "1.4 Å outside the electrode's outer plane at interface 1", "bonds_angstrom": {"Ti129": 2.127, "Ti126": 2.15, "Zr153": 2.165, "Ti125": 2.171, "Zr154": 2.271}, "bader_charge": -1.83, "N 1s shift, eV": {"r²SCAN": -0.11, "LAK": -0.14, "PBEsol": -0.12}, "parts_of_PBEsol's_shift_eV": {"initial_state": -0.15, "final_state": 0.03}, "N 1s binding energy from the Fermi level, eV": {"r²SCAN": 396.96, "LAK": 396.85, "PBEsol": 397.2}}, {"atom": "Zr154", "which": "bonded to the added N", "place": "2.4 Å into the orthorhombic Hf₀.₅Zr₀.₅O₂ from the electrode's outer plane at interface 1", "bonds_angstrom": {"O178": 2.203, "O165": 2.213, "O150": 2.231, "N357": 2.271, "O168": 2.294}, "bader_charge": 1.62, "Zr 3d binding energy from the Fermi level, less that of gaseous ZrF₄ from the vacuum, eV": {"r²SCAN": -11.02, "LAK": -11.01, "PBEsol": -10.74}, "its_gain_of_electrons_with_the_hole_in_r²SCAN": 0.57, "change_eV": {"r²SCAN": 0.37, "LAK": 0.37, "PBEsol": 0.33}, "parts_of_PBEsol's_change_eV": {"initial_state": 0.23, "final_state": 0.1}}, {"atom": "Ti126", "which": "bonded to the added N", "place": "in the electrode's outer plane at interface 1", "bonds_angstrom": {"N109": 2.069, "N105": 2.129, "O141": 2.136, "N357": 2.15, "N106": 2.155}, "bader_charge": 1.44, "Ti 2p shift, eV": {"r²SCAN": -0.32, "LAK": -0.3, "PBEsol": -0.34}, "parts_of_PBEsol's_shift_eV": {"initial_state": -0.42, "final_state": 0.08}, "Ti 2p₃/₂ binding energy from the Fermi level, eV": {"r²SCAN": 454.79, "LAK": 454.68, "PBEsol": 455.22}, "change_eV": {"r²SCAN": 0.27, "LAK": 0.26, "PBEsol": 0.26}, "parts_of_PBEsol's_change_eV": {"initial_state": 0.22, "final_state": 0.04}}, {"atom": "O142", "which": "3.0 Å from the defect's centre", "place": "1.1 Å outside the electrode's outer plane at interface 1", "bonds_angstrom": {"Zr158": 2.017, "Ti133": 2.094, "Ti129": 2.099, "Ti130": 2.106}, "bader_charge": -1.35, "O 1s shift, eV": {"r²SCAN": -0.33, "LAK": -0.27, "PBEsol": -0.35}, "parts_of_PBEsol's_shift_eV": {"initial_state": -0.02, "final_state": -0.33}, "O 1s binding energy from the Fermi level, eV": {"r²SCAN": 531.24, "LAK": 531.24, "PBEsol": 531.28}, "change_eV": {"r²SCAN": -0.09, "LAK": -0.08, "PBEsol": -0.09}, "parts_of_PBEsol's_change_eV": {"initial_state": -0.13, "final_state": 0.04}}], "near_atoms_angstrom": {"N357": [0.0, 0.0, 0.0], "Ti129": [1.41, -0.78, -1.39], "Ti126": [-0.01, 1.71, -1.31], "Zr153": [0.55, -1.67, 1.27], "Ti125": [-1.53, -0.9, -1.24], "Zr154": [-1.56, 1.24, 1.09], "O142": [2.98, 0.09, -0.3], "O143": [1.57, -2.56, -0.27], "N108": [-0.08, -1.75, -2.47], "N105": [-1.61, 0.88, -2.45], "O150": [-3.06, 0.1, -0.11], "N109": [1.45, 0.93, -2.55], "O141": [1.58, 2.7, -0.29], "O177": [0.12, -0.8, 3.19], "O172": [2.41, -0.36, 2.27], "O178": [-0.24, 1.94, 2.7], "O168": [-2.47, -0.27, 2.56]}, "PBEsol's initial-state changes of the near atoms' lines, with no hole, eV": {"Ti129 2p": 0.16, "Ti126 2p": 0.22, "Zr153 3d": -0.23, "Ti125 2p": 0.18, "Zr154 3d": 0.23, "O142 1s": -0.13, "O143 1s": -0.07, "N108 1s": 0.01, "N105 1s": 0.0, "O150 1s": -0.07, "N109 1s": 0.05, "O141 1s": 0.01, "O177 1s": -0.08, "O172 1s": -0.05, "O178 1s": 0.06, "O168 1s": 0.02}}], "agreement_of_the_functionals_on_the_changes": {"margin": 0.1, "all methods": {"on_each_atom's_sign": {"agree": 2, "disagree": 0, "too_close_to_tell": 1}, "on_each_pair's_order": {"agree": 2, "disagree": 0, "too_close_to_tell": 1}}, "LAK against r²SCAN": {"on_each_atom's_sign": {"agree": 2, "disagree": 0, "too_close_to_tell": 1}, "on_each_pair's_order": {"agree": 2, "disagree": 0, "too_close_to_tell": 1}, "mean_difference": 0.0, "mean_absolute_difference_as_percent_of_the_mean_size": 2.7, "mean_absolute_difference_in_changes_between_atoms_as_percent_of_their_mean_size": 4.3}, "PBEsol against r²SCAN": {"on_each_atom's_sign": {"agree": 2, "disagree": 0, "too_close_to_tell": 1}, "on_each_pair's_order": {"agree": 2, "disagree": 0, "too_close_to_tell": 1}, "mean_difference": -0.0167, "mean_absolute_difference_as_percent_of_the_mean_size": 6.8, "mean_absolute_difference_in_changes_between_atoms_as_percent_of_their_mean_size": 8.7}}, "median minutes for one hole on 32 CPUs, with each functional starting from the last one's orbitals": {"PBEsol": 24.9, "r²SCAN": 24.3, "LAK": 26.7}, "run_times": ["single points of the ground state in VASP, in PBEsol, then r²SCAN, then LAK, 2 runs (356 to 357 atoms): 4,036 to 5,286 s each on 32 vCPUs (AMD EPYC, Intel Xeon).", "single points with a core hole in VASP, in PBEsol, then r²SCAN, then LAK, 15 runs (356 to 357 atoms): 3,561 to 8,240 s each on 32 vCPUs (AMD EPYC, Intel Xeon)."]}